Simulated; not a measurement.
{"property": "adsorption energy", "adsorbate": "SiH2(NHtBu)2", "adsorbate_name": "bis(tert-butylamino)silane", "adsorbate_formula": "C8H22N2Si", "surface": "bare Mo(110)", "series": ["Adsorption of the disubstituted silanes, SiH2X2, on bare Mo(110), changing the group X", "Adsorption of SiH2(NHtBu)2 on the close-packed faces of bare metals, changing the metal", "Adsorption of SiH2(NHtBu)2 on the metals, nitrides and oxides that meet in selective deposition, changing the surface"], "definition": "The energy of the slab with one adsorbate, less those of the relaxed clean slab and the free adsorbate, so that a negative one means binding. It has no zero-point, thermal or spin–orbit term.", "method": "Plane-wave PAW DFT, with a dipole correction and Gaussian smearing of 0.2 eV, extrapolated to none. r²SCAN+rVV10 relaxed the slabs at a cutoff of 570 eV with a shifted 2×2 mesh, and their energies are single points with a shifted 3×3 mesh. rev-vdW-DF2 and vdW-DF2 each relaxed the lowest structure and its references again, with no search of its own (so a looser form may be lower in it) and with the slab scaled to its own lattice, at 510 eV (570 for vdW-DF2). The free adsorbate is in a box, at Γ with 0.01 eV of smearing, relaxed from a conformer that the learned potential OrbMol chose. The DFT code's cutoffs are the middle of a smooth edge, and its single points have its search for lower electronic states. The slab's runs have no spin.", "slab": "The slab was cut from the bulk crystal, with 4 atomic layers. The lowest 2 are held at the bulk's places. Its pattern was then repeated in a wider cell. Its cell has 88 Mo, and one adsorbate on one side, which is 0.65 per nm².", "search": "The learned potential PET-MAD with D3 and another learned potential proposed poses from 240 starts and 48 further moves. DFT took a few steps in 12 trials, and went on to relax 6. The search was for the whole molecule, and didn't look for its reactions, whose products may lie much lower. Starts were put in contact, so a barrier may lie between the gas and a structure here.", "known_errors": "Against 16 measured energies of NH₃ and small organic molecules on Cu, Ag, Au and Pt, r²SCAN+rVV10 failed our check. It missed them by 0.22 eV on average (31% of their mean), always binding too strongly, and changes between like cases by 0.22 eV (42%). The other methods' errors in the energies were 11% in rev-vdW-DF2, 34% in vdW-DF2 and 55% in RPBE (4 cases). None of those adsorbates had Si. Against the RPA on its own structures, on Cu, Ru, Mo and TiN, r²SCAN+rVV10 bound molecules more strongly by 0.42 eV on average (44%, in 38 cases), and atoms and radicals by 0.45 eV (12%, in 17). rev-vdW-DF2 did so by 21% and 13%. In 70 random cases, two searches that were at least as thorough as this one differed by over 0.05 eV in five (by up to 1.2 eV, or about 50%), and in a sixth only one of them found a minimum with the molecule whole. So a lower structure is missed in a few per cent or more. In 25 cases, 1.3 to 2 times the area moved the energy by 0.02 eV on average (1%), and 0.19 at most. On ten metallic faces two more held layers moved CO's and O's energies by 0.06 eV on average (2%), and by 0.13 at most.", "adsorption_energy_eV": {"r²SCAN+rVV10": -3.77, "rev-vdW-DF2": -3.38, "vdW-DF2": -1.93}, "agreement": "The 3 functionals agree on the sign. They span 1.84 eV, or 49% of r²SCAN+rVV10's value.", "lower_product_from_another_start": {"about": "So in r²SCAN+rVV10 the whole adsorbate is at best metastable. The barrier to this wasn't calculated and may be high, and other products may lie lower.", "binding": "It is split into C8H21N2Si (bonded to the surface's Mo) and H (bonded to the surface's Mo). Within the adsorbate 1 Si–H bond opened.", "energy_from_the_same_zero_eV": {"r²SCAN+rVV10": -4.02, "rev-vdW-DF2": -3.63, "vdW-DF2": -2.16}}, "log10_of_the_desorption_rate_per_s": {"about": "Only an estimate, which takes the binding energy for the barrier. Its prefactor of 1e16 per second is assumed, and could be off by two or three powers of ten. Each 0.1 eV of error in the energy is about another, and r²SCAN+rVV10 mostly binds too strongly, so the true rate is probably higher, and may lie outside the range. A reaction may come first.", "150 °C": {"r²SCAN+rVV10": -29, "range_over_the_functionals": [-29, -7]}, "300 °C": {"r²SCAN+rVV10": -17, "range_over_the_functionals": [-17, -1]}}, "in_r²SCAN+rVV10": {"geometry": {"about": "A bond here is a distance within 0.4 Å of the sum of two covalent radii, or 0.3 Å with H.", "binding": "Its Si is bonded to 4 Mo of the surface; 2 of its H are each bonded to 1 Mo of the surface; 2 of its N are each bonded to 1 Mo of the surface.", "bonds_to_the_surface": {"adsorbate Si (which had bonds to 2 H and 2 N) to surface Mo": {"ang": [2.49, 2.49, 2.88, 2.88], "bond_index_ICOBI": [0.38, 0.38, 0.12, 0.12]}, "adsorbate H (which had bonds to 1 Si) to surface Mo": {"ang": [1.83, 1.83], "bond_index_ICOBI": [0.29, 0.29]}, "adsorbate N (which had bonds to 1 C, 1 H and 1 Si) to surface Mo": {"ang": [2.51, 2.51], "bond_index_ICOBI": [0.27, 0.27]}}, "height_of_its_lowest_Si_over_the_outermost_Mo_ang": 1.87, "its_most_changed_bonds_free_and_adsorbed_ang": {"Si–H": [[1.484, 1.684], [1.489, 1.685]], "Si–N": [[1.712, 1.798], [1.72, 1.798]], "C–N": [[1.468, 1.502], [1.469, 1.502]]}, "largest_move_in_the_slab_but_for_H_ang": {"Mo": 0.17}, "shortest_distance_to_its_periodic_images_ang": 4.87}, "parts_of_the_energy_eV": {"straining_the_slab": 0.32, "straining_the_adsorbate": 2.19, "between_its_periodic_images_without_the_slab": 0.0, "joining_the_two_in_those_shapes": -6.28}, "rVV10's_term_within_the_whole_eV": -1.01, "bader_charges_e": {"net_on_the_adsorbate's_atoms": -0.63, "at_its_closest_bonds_before_and_after": {"adsorbate H (which had bonds to 1 Si)": [-0.72, -0.6], "adsorbate Si (which had bonds to 2 H and 2 N)": [3.03, 2.11], "adsorbate N (which had bonds to 1 C, 1 H and 1 Si)": [-1.55, -1.48], "surface Mo": [-0.06, 0.12]}}, "dipole_of_the_free_adsorbate_debye": 1.26, "work_function_clean_and_covered_eV": [4.75, 3.49], "d_band_centre_of_the_clean_site_from_the_fermi_level_eV": {"Mo": -0.2}, "structure": {"about": "In Å, from the slab's nearest atom, with z along the outward normal.", "cell_ang": [[12.963, 0.0, 0.0], [-6.1, 11.862, 0.0], [0.0, 0.0, 31.0]], "adsorbate": ["Si 1.18 -1.09 1.91", "H 2.47 -2.17 1.83", "H -0.11 -0.01 1.83", "C -1.02 -4.20 3.73", "C 0.28 -3.40 3.62", "C 1.42 -4.34 3.24", "C 0.60 -2.77 4.97", "N 0.06 -2.31 2.61", "H -0.92 -4.98 4.48", "H -1.86 -3.55 4.01", "H -1.27 -4.66 2.77", "H 2.37 -3.83 3.12", "H 1.53 -5.11 4.00", "H 1.16 -4.87 2.30", "H 0.69 -3.54 5.74", "H -0.18 -2.08 5.28", "H 1.55 -2.22 4.92", "H -0.83 -1.88 2.83", "C 3.38 2.01 3.73", "C 2.08 1.23 3.62", "C 0.95 2.17 3.23", "C 1.74 0.60 4.97", "N 2.29 0.14 2.61", "H 4.21 1.36 4.02", "H 3.64 2.48 2.78", "H 3.29 2.80 4.48", "H 1.21 2.71 2.30", "H -0.01 1.67 3.10", "H 0.84 2.94 3.99", "H 2.52 -0.10 5.28", "H 0.80 0.05 4.92", "H 1.65 1.37 5.73", "H 3.19 -0.30 2.82"], "nearest_atoms_of_the_slab": ["Mo 0.00 0.00 0.00", "Mo 2.36 -2.18 0.00", "Mo 1.93 -4.89 0.05", "Mo 0.43 2.71 0.05", "Mo 2.75 0.59 0.18", "Mo -0.39 -2.77 0.18", "Mo -0.73 -5.42 0.02", "Mo 3.09 3.24 0.02", "Mo -2.67 -0.56 0.04", "Mo 5.03 -1.62 0.04", "Mo 5.38 1.07 0.03", "Mo 0.80 5.39 0.03", "Mo -3.02 -3.24 0.03", "Mo 1.56 -7.57 0.03", "Mo -2.27 2.16 -0.01", "Mo 4.63 -4.33 -0.01", "Mo -3.40 -5.94 0.03", "Mo 5.76 3.76 0.03"]}}, "as_the_other_functionals_relaxed_it": {"rev-vdW-DF2": {"lattice_longer_by_percent": 0.1, "bond_from_its_Si_to_Mo_ang": 2.5}, "vdW-DF2": {"lattice_longer_by_percent": 2.7, "binding": "Its Si is bonded to 2 Mo of the surface; 2 of its H are each bonded to 1 Mo of the surface; 1 of its N is bonded to 1 Mo of the surface.", "bond_from_its_Si_to_Mo_ang": 2.63}}, "orbital_levels_from_the_vacuum_eV": {"about": "An empty level within 1.2 eV of the vacuum is left out.", "r²SCAN+rVV10": {"free_adsorbate": {"highest_filled": -5.37}}}, "runs_below": "They are those on the slab with its adsorbate, and any that ran out of memory. The references' had like inputs, and are left out with their warnings. The first steps were stopped after six on purpose, which the DFT code can call a failure.", "run_times": ["relaxations with a learned potential, and not DFT (121 atoms): 42 s on one shared H100.", "search for poses with the learned potential PET-MAD-S 1.6.0 and D3 (121 atoms): 2,123 s on 16 vCPUs (AMD EPYC).", "run in the DFT code that needed more memory, 12 runs: 107 to 1,277 s each on 8 vCPUs (AMD EPYC, Intel Xeon).", "r²SCAN+rVV10 first steps from several poses in the DFT code, 4 runs (121 atoms): 321 to 1,692 s each on 16 vCPUs (AMD EPYC).", "r²SCAN+rVV10 relaxation, 6 runs (121 atoms): 595 to 1,230 s each on 16 vCPUs (AMD EPYC, Intel Xeon).", "r²SCAN+rVV10 single point, 3 runs (121 atoms): 321 to 713 s each on 16 vCPUs (AMD EPYC).", "rev-vdW-DF2 relaxation, 2 runs (121 atoms): 525 to 789 s each on 8 vCPUs (AMD EPYC, Intel Xeon).", "rev-vdW-DF2 single point, 2 runs (121 atoms): 154 to 180 s each on 16 vCPUs (AMD EPYC).", "vdW-DF2 relaxation, 2 runs (121 atoms): 1,547 to 1,553 s each on 16 vCPUs (AMD EPYC).", "vdW-DF2 single point, 2 runs (121 atoms): 165 to 186 s each on 16 vCPUs (AMD EPYC)."]}